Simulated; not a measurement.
{"property": "charge levels of a point defect", "host": "α-Al₂O₃", "formula": "Al2O3", "space_group": "R-3c", "defect": "F on a site of O", "symbol": "F_O", "method": "The defects' values and the gaps are calculated by DFT, and not measured. The main ones are the hybrid HSE06's, with PBE0's and r²SCAN's beside them where those were obtained. The program is the DFT code, a plane-wave PAW code, at 420 eV, with one mean-value k-point in each supercell. In every functional the cell is held at r²SCAN's lattice, and the host's sites and the distances between them are r²SCAN's. At each charge r²SCAN relaxed many starts in the small cell (sites, bonds made or broken, spins and random moves), and the best of those in the main cell. HSE06 then relaxed the best few at the charges that might be stable, with further starts where a carrier might settle on one atom. PBE0, whose gap is wider, relaxed HSE06's lowest states again. Charged cells have Kumagai and Oba's correction (Phys. Rev. B 89, 195205), by our own code, with the static permittivity. Band edges are the perfect crystal's in the same functional, a hybrid's from a coarse mesh plus r²SCAN's change to a fine one, and they aren't shifted to the measured gap. As a check of the size, r²SCAN's lowest structures were relaxed again in the large cell. There is no spin–orbit coupling, dispersion term or vibrational energy. Each run's spin is collinear and fixed. Open shells with no net spin were tried only on dangling bonds in a covalent crystal, or where some moments had turned over by themselves. Holes on separate anions were mostly tried only with parallel spins, so their net spin is undecided.", "known_error": "Against 60 measured levels of pairs, most of them in Si and none a deep one in an oxide, this method's HSE06 missed by 0.09 eV on average and by at most 0.42, so close levels or spins may be in the wrong order, and 14 of the 60 came out metastable or at or beyond a band's edge. Against 18 measured binding energies HSE06 missed by 0.21 eV on average and by at most 0.74, nearly always binding too strongly. Other functionals' values weren't checked against measurements. Levels in wide-gap oxides and nitrides are probably less sure, since they move with the share of exact exchange. The large cell moved about 95% of r²SCAN's levels and bindings by 0.09 eV or less, though it tends to move a layered host's further. Searching 61 defects again, with three times the random moves, found a lower state in HSE06 for 5 of them, by 0.2 to 0.5 eV, and at 7 of 183 stable charges.", "definitions": "Each charge has the lowest sites, shape and spin that were found for it, so a level may join states on unlike sites. Levels are thermodynamic. Stable charges, structures and unlabelled values are HSE06's. A level at or just beyond an edge is of a localised state, and may lie inside the real gap, above all where HSE06's is too narrow. Another functional's values are for the same charges, from its own valence band, and may lie outside its own gap. They're left out where no such state was obtained in it, or its lowest isn't counted. A state isn't counted if a carrier has over 30% of its weight spread on the far half of the atoms, so shallow, hydrogen-like levels are missing, and such a donor or acceptor shows as charged across the gap. Nor is one in which the host breaks down at an extreme charge, by joining its anions with more holes than the parts bring or by further atoms leaving their sites, though most that have a milder charge's shape do count, as do most pairs with v_O at +2. Such states weren't searched in full. A state's energy is its cell's less the perfect cell's, with its electrons exchanged at the valence band's top and no reservoir for its atoms. Its nearest atoms are in Å from its middle. An atom's moment is the spin in its share of the cell, which can be a neighbour's dangling bond's. A small v is a vacancy.", "notes_with_values_in_HSE06_unless_they_name_another_method": [], "band_gap_eV": {"HSE06": 8.11, "PBE0": 8.86, "r2SCAN": 7.14}, "stable_charges_in_HSE06": [1, -1], "charge_transition_levels": [{"transition": "(+1/-1)", "above_valence_band_eV": {"HSE06": 7.52, "PBE0": 7.9, "r2SCAN": 6.78, "r2SCAN_in_the_large_cell": 6.79}, "below_conduction_band_in_HSE06_eV": 0.59}], "levels_of_metastable_charges_between": [{"transition": "(+1/0)", "above_valence_band_eV": {"HSE06": 8.04, "PBE0": 8.44, "r2SCAN": 7.26, "r2SCAN_in_the_large_cell": 7.25}, "below_conduction_band_in_HSE06_eV": 0.06}, {"transition": "(0/-1)", "above_valence_band_eV": {"HSE06": 7.0, "PBE0": 7.37, "r2SCAN": 6.31, "r2SCAN_in_the_large_cell": 6.32}, "below_conduction_band_in_HSE06_eV": 1.11}], "states": [{"method": "HSE06", "charge": 1, "stable_for_fermi_levels_eV": [0.0, 7.52], "net_spin_μB": 0, "structure": "One F lies on a 4-fold site of O, with 4 Al at 1.94 to 2.18 Å.", "energy_eV": {"HSE06": -244.029}, "of_which_Kumagai_Oba_correction_eV": 0.171, "nearest_atoms": ["F 0.00 0.00 0.00", "Al 0.84 -1.49 -0.93", "Al -1.70 -0.02 0.93", "Al 0.84 1.45 -1.40", "Al 0.83 1.45 1.40", "O 0.07 2.58 0.01", "O 2.20 1.35 -0.01"]}, {"method": "HSE06", "charge": 0, "stable_for_fermi_levels_eV": null, "net_spin_μB": 1, "structure": "One F lies 0.59 Å from a 4-fold site of O, with 2 Al at 1.78 Å. Its largest moments, in μB, are 0.22 on Al, 0.21 on Al and 0.17 on F.", "energy_eV": {"HSE06": -235.985}, "of_which_Kumagai_Oba_correction_eV": 0}, {"method": "HSE06", "charge": -1, "stable_for_fermi_levels_eV": [7.52, 8.11], "net_spin_μB": 0, "structure": "One F lies between the sites, with 2 Al at 1.73 to 1.91 Å and 2 O at 2.23 to 2.26 Å. A 4-fold site of O is empty, 1.14 Å from the F.", "energy_eV": {"HSE06": -228.988}, "of_which_Kumagai_Oba_correction_eV": 0.147, "nearest_atoms": ["F 0.34 0.35 0.29", "Al 0.33 -1.56 0.21", "Al 0.68 1.17 -1.19", "Al -1.73 -0.42 -1.57", "Al -1.87 -0.38 1.01", "O 1.44 -0.46 2.06", "O 2.39 1.00 -0.39", "O -1.13 1.14 1.92", "O -0.15 2.61 -0.33", "Al 0.58 1.00 2.70", "O -2.52 0.91 -0.27", "O -0.87 -1.70 1.85"]}, {"method": "HSE06", "charge": -2, "stable_for_fermi_levels_eV": null, "net_spin_μB": 1, "structure": "One F lies between the sites, with 2 Al at 1.73 to 1.87 Å and 1 O at 2.24 Å. A 4-fold site of O is empty, 1.11 Å from the F. Of the host's other atoms, these have drawn together: Al–Al from 3.85 to 2.81 Å and Al–Al from 3.50 to 2.63 Å. Of the host's other atoms, these have drawn apart: Al–O from 1.97 to 2.97 Å, Al–O from 1.97 to 2.62 Å and Al–O from 1.97 to 2.88 Å. Its largest moments, in μB, are 0.28 on Al and 0.15 on Al.", "energy_eV": {"HSE06": -220.707}, "of_which_Kumagai_Oba_correction_eV": 0.598}, {"method": "HSE06", "charge": -3, "stable_for_fermi_levels_eV": null, "net_spin_μB": 0, "structure": "One F lies between the sites, with 2 Al at 1.72 to 1.87 Å and 1 O at 2.22 Å. A 4-fold site of O is empty, 1.19 Å from the F. Of the host's other atoms, these have drawn together: Al–Al from 3.85 to 2.49 Å and Al–Al from 3.50 to 2.57 Å. Of the host's other atoms, these have drawn apart: Al–O from 1.97 to 3.02 Å, Al–O from 1.97 to 2.69 Å and Al–O from 1.97 to 2.85 Å.", "energy_eV": {"HSE06": -212.703}, "of_which_Kumagai_Oba_correction_eV": 1.393}, {"method": "HSE06", "charge": -4, "stable_for_fermi_levels_eV": null, "net_spin_μB": 1, "structure": "One F lies between the sites, with 2 Al at 1.74 to 1.90 Å and 2 O at 2.19 to 2.23 Å. A 4-fold site of O is empty, 1.41 Å from the F. Of the host's other atoms, these have drawn together: Al–Al from 3.50 to 2.87 Å, Al–Al from 3.22 to 2.67 Å, Al–Al from 3.85 to 2.39 Å and Al–Al from 3.50 to 2.60 Å. Of the host's other atoms, these have drawn apart: Al–O from 1.97 to 2.57 Å, Al–O from 1.97 to 2.84 Å, Al–O from 1.97 to 2.79 Å, O–Al from 1.97 to 2.97 Å and O–Al from 1.97 to 2.63 Å, and 1 more pairs. Its largest moments, in μB, are 0.33 on Al and 0.14 on Al.", "energy_eV": {"HSE06": -203.633}, "of_which_Kumagai_Oba_correction_eV": 2.478}], "search": {"charges_tried": [-5, -4, -3, -2, -1, 0, 1], "r2SCAN_relaxations_in_the_small_cell": 399, "r2SCAN_relaxations_in_the_main_cell": 50, "HSE06_relaxations": 9}, "host_crystal": {"lattice": "relaxed in r²SCAN", "primitive_cell_Å": ["-4.7587 0.0000 0.0000", "2.3794 -4.1212 0.0000", "-2.3794 1.3737 4.3315"], "atoms_Å": ["Al -4.7587 0.0000 1.9243", "Al 0.0000 -2.7474 2.4072", "Al -2.3794 -1.3737 0.2415", "Al -2.3794 -1.3737 4.0901", "O -3.3008 0.0000 3.2487", "O -1.4579 -2.7474 1.0829", "O -3.1083 -2.8586 3.2487", "O -1.6504 0.1112 1.0829", "O -0.7289 -1.2626 3.2487", "O -4.0298 -1.4849 1.0829"], "static_permittivity_in_r2SCAN_xx_yy_zz": [9.3, 9.3, 11.3], "supercells": {"small": {"atoms": 80, "nearest_image_Å": 9.5}, "main": {"atoms": 190, "nearest_image_Å": 12.7, "matrix": [[-2, -3, -1], [0, 2, -1], [3, 0, -1]], "k_point": [0.23, -0.23, -0.25]}, "large": {"atoms": 380, "nearest_image_Å": 16.1}}}, "run_times": ["search of many r²SCAN relaxations, four at a time, in the small cell, 8 runs (80 atoms): 56 to 897 s each on 16 vCPUs (AMD EPYC).", "r²SCAN relaxation, in the main cell, 51 runs: 32 to 263 s each on 8 vCPUs (AMD EPYC, Intel Xeon).", "HSE06 band edges, in the primitive cell (10 atoms): 9 s on 32 vCPUs (AMD EPYC).", "r²SCAN band edges, in the primitive cell, 2 runs (10 atoms): 8 to 29 s each on 32 vCPUs (AMD EPYC).", "HSE06 relaxation, in the main cell, 10 runs: 5 to 15 s each on one H100.", "r²SCAN relaxation, in the large cell: 32 s on 32 vCPUs (AMD EPYC).", "r²SCAN relaxation, in the large cell, 5 runs: 5 to 9 s each on one H100.", "PBE0 relaxation, in the main cell, 6 runs: 5 to 7 s each on one H100.", "PBE0 band edges, in the primitive cell (10 atoms): 10 s on 32 vCPUs (AMD EPYC)."]}